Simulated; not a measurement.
{"formula": "PtAg4", "space_group": "C2/m", "property": "plasma frequency and Fermi velocity", "method": {"name": "r²SCAN", "program": "The DFT code and BoltzTraP2 26.3.1", "known_error": "In our tests on 28 metals, its plasma frequencies missed the measured ones by 13% in the median and were mostly too high, most of all in the magnets Fe and FeSn, at 1.7 and 2.6 times the measured."}, "notes": ["BoltzTraP2 interpolated the bands from 637 irreducible k-points. The sums over the Fermi surface are at 300 K, without spin–orbit coupling. The plasma frequency is Drude's, unscreened. All electrons are taken to have one mean free path λ, which isn't calculated. Correlations that make electrons heavier are left out."], "caution": "The crystal's structure or ground state is in some doubt; see the notes after the results.", "values": {"plasma_frequency_eV": 6.87, "rms_fermi_velocity_1e5_m_per_s": 9.96, "resistivity_times_mean_free_path_1e-16_ohm_m2": 10.7, "lowest_plasma_frequency_eV": 6.38, "highest_plasma_frequency_eV": 7.51, "resistivity_times_mean_free_path_along_best_axis_1e-16_ohm_m2": 8.25, "resistivity_times_mean_free_path_along_worst_axis_1e-16_ohm_m2": 13.4}, "structure": {"cell": {"a": 9.535, "b": 2.849, "c": 7.071, "beta": 119.22}, "sites": [["Pt", "2a", 0, 0, 0], ["Ag", "4i", 0.2039, 0, 0.8005], ["Ag", "4i", 0.4042, 0, 0.6073]], "relaxed_in": "r²SCAN", "starting_structure": "a calculated one from the Alexandria database"}, "ground_state": {"method": "r²SCAN", "program": "dft", "energy_above_hull_meV_per_atom": 15, "magnetic_order": "none"}, "notes_on_the_results": {"notes": ["The plasma frequency is 7.51 eV along b, 6.67 at 4° from a and 6.38 at 4° from the normal to the ab plane, with a root mean square of 6.87. On their own k-mesh, these sums have 0.31 states per eV and atom at the Fermi level.", "The resistivity times λ is 8.25 × 10⁻¹⁶ Ω m² along b, 11.9 at 12° from a and 13.4 at 12° from the normal to the ab plane, with a harmonic mean of 10.7.", "The remaining notes are on the crystal's structure and ground state.", "Another structure of this formula, one from Alexandria in space group R-3m, lies 8 meV per atom below the crystal."]}, "run_times": {"this_property": ["r²SCAN single point with band energies, 2 runs (5 atoms, 525 k-points): 19 s (bands at 239 k-points) and 27 s (bands at 320 k-points) on 4 vCPUs (AMD EPYC).", "r²SCAN single point with band energies (5 atoms, 525 k-points, bands at 637 k-points): 9 s on 16 vCPUs (AMD EPYC).", "BoltzTraP2, band interpolation and Boltzmann transport, 2 runs (5 atoms, 5 bands): 9 s (239 irreducible k-points) and 10 s (637 irreducible k-points) on 4 vCPUs (AMD EPYC).", "Together these used 6.7 vCPU-minutes."]}}